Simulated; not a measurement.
{"formula": "Ca2N2I", "space_group": "C2/c", "property": "refractive index and optical absorption", "method": {"name": "r²SCAN by independent particles, moved to HSE06's gap, without excitons, local fields, phonons or spin–orbit coupling", "program": "dft", "known_error": "We have no test on magnets, and in our tests on 54 other crystals with direct gaps over 1.2 eV, it missed the refractive index measured below the gap by 3% on average."}, "notes": ["The onsets share the error of HSE06's gap. We have no test on such magnets, and in our tests on 44 magnetic insulators of 3d metals HSE06 missed the measured gap by 0.7 eV on average.", "The remaining notes are on the crystal's structure and ground state.", "r²SCAN can choose the wrong magnetic order, or give one to a crystal that really has none."], "caution": "The crystal's structure or ground state is in some doubt; see the notes after the results.", "values": {"refractive_index_at_long_wavelengths": 2.69, "electronic_permittivity": 7.45, "refractive_index_at_589_nm": 2.12, "refractive_index_at_589_nm_by_polarisation": {"along b": 2.12, "at 8° from c": 1.98, "nearly perpendicular to the bc plane": 2.27}, "birefringence_at_long_wavelengths": 1.068, "birefringence_at_589_nm": 0.294, "abbe_number": null, "onset_of_direct_absorption_at_1_per_μm_eV": 1.22, "onset_above_band_gap_eV": 0.18, "onset_of_direct_absorption_at_10_per_μm_eV": 1.41, "direct_absorption_at_589_nm_per_μm": 29, "efficiency_of_an_ideal_solar_cell_0.5_μm_thick_by_direct_absorption_percent": 26.3}, "structure": {"cell": {"a": 14.959, "b": 4.131, "c": 6.667, "beta": 101.64}, "sites": [["Ca", "8f", 0.1625, 0.2167, 0.1669], ["N", "8f", 0.2247, 0.3676, 0.527], ["I", "4e", 0, 0.7461, 0.25]], "relaxed_in": "r²SCAN", "starting_structure": "a calculated one from the Alexandria database"}, "ground_state": {"method": "r²SCAN", "program": "dft", "energy_above_hull_meV_per_atom": 23, "magnetic_order": "antiferromagnetic"}, "notes_on_the_results": {"notes": ["Every transition is moved up by 0.79 eV, which makes the least direct gap 1.20 eV, as in HSE06. The band gap in HSE06 is 1.04 eV, and without phonons nothing is absorbed between the two.", "The transition across r²SCAN's least direct gap is weak: its Kane energy 2|p|²/m is 0.02 eV, as a mean over polarisations. No transition at that point up to 3.0 eV higher has a mean Kane energy of 1 eV.", "Some polarisation reaches 1 per μm at 1.20 eV, and at 1.37 eV all of them do, a spread of 0.18 eV. The first polarisation lies at 19° from b and the last nearly perpendicular to the bc plane, 79° apart.", "Up to 8 eV, the mean ε₂, smoothed by 0.1 eV, has peaks of 9.7 at 1.6 eV and 4.3 at 4.0 eV.", "Light of 589 nm lies above the direct gap, so the index there is the real part of a complex one, which we haven't tested and which can change fast with the wavelength. The mean index doesn't rise from 656 nm to 486, where it is 2.63 and 1.59, so it has no Abbe number.", "The mean indices, the absorption, its onsets and the efficiency are from n and k averaged over the three principal polarisations, whose permittivities are the eigenvalues of the complex tensor. The electronic permittivity is the mean of those eigenvalues in the static limit, and so needn't be the mean index squared. At 589 nm the three polarisations have indices of 1.98, 2.12 and 2.27, and coefficients 4πk/λ of 8.1, 76 and 1.8 per μm. The onsets that are given for single polarisations are for linear ones, which needn't be these. Where the polarisations differ much, a real film or powder can be far from their mean, depending on its grains' size and orientation. Strong transitions at lower photon energies push at least one polarisation's ε₁ near or below zero there. Local fields and those transitions' lifetimes would move and weaken that resonance, so the values at this wavelength are only rough.", "Sunlight (AM1.5G) offers 46.1 mA/cm² above the band gap of 1.04 eV, of which a film 500 nm thick on a mirror, with no reflection at its front, absorbs 38.4 by direct transitions. With only the radiative loss of a perfect absorber with that gap, a film's efficiency would be 26.3%. That is as uncertain as the absorption near the edge.", "The shift exceeds the gap that it corrects, so the strength of the absorption near the edge is uncertain. Where that absorption is strong, the index is uncertain too, even at long wavelengths. In a magnet one shift for all transitions is crude, and those within an ion's own shell, which colour many such crystals, are missing. Its magnetic order, with its orbitals, has less symmetry than the given structure, and so adds to any difference between polarisations. Domains, or warmth, would average that part out. Local fields, which are strong in a molecule or a molecular ion, would lower the index most along its bonds, and can halve the birefringence. If p, d or f levels of I form a band edge, spin–orbit coupling mixes them, which can brighten a weak or forbidden transition, though not one that parity forbids, and can shrink the spread between polarisations.", "The remaining notes are on the crystal's structure and ground state.", "In its magnetic order, a distortion shifts atoms by up to 0.01 Å, which is averaged out in the structure that is given.", "In r²SCAN, a gap as narrow as this crystal's is often half the real one, or less."]}, "run_times": {"this_property": ["HSE06 single point with band energies (20 atoms, 18 k-points, bands at 8 k-points, spin-polarised): 2.5 min on 16 vCPUs (AMD EPYC).", "r²SCAN single point with independent-particle optics (20 atoms, 280 k-points, 140-point k-mesh for the optics, 212 bands, k·p interpolation between the k-points, spin-polarised): 4.9 min on 16 vCPUs (AMD EPYC).", "r²SCAN single point with independent-particle optics (20 atoms, 280 k-points, 1 k-point for the optics, 65 empty bands, spin-polarised): 2.8 min on 16 vCPUs (AMD EPYC).", "Together these used 2.7 vCPU-hours."]}}